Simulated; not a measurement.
{"formula": "LaSc(PO4)2", "space_group": "P-3m1", "property": "surface energy and band edges", "of": {"face": "(1 0 -1 2)", "termination": "O, with PO3 at 1.16 Å beneath it as cut"}, "method": {"name": "r²SCAN on a slab, with HSE06 for the band edges that are marked so", "program": "dft", "known_error": "In our tests on ten faces, ionisation energies were on average 0.4 eV off in HSE06 and 0.8 in r²SCAN, and up to 1.1 and 1.7 too low (MgO), and seven faces' affinities 0.3 and 0.4 eV off on average, and up to 0.9 and 1.2; the surface energy is untested."}, "notes": ["The band edges are the crystal's own, and leave out the face's states in the gap.", "The cut isn't flat, but goes round some atoms.", "The cut breaks 13.7 La–O (2.58 to 2.99 Å) and 3.4 Sc–O (2.07 Å) bonds per nm², for the two new faces together.", "The slab is bare and stoichiometric. A learned potential (PET-OMat) chose its cut and starting positions, from which r²SCAN relaxed it, with its middle held. A reconstruction may have been missed.", "The remaining notes are on the crystal's structure and ground state.", "The gap in r²SCAN is typically 20 to 30% too narrow, by our tests."], "caution": "Some of these results are doubtful; see the notes after them.", "structure": {"cell": {"a": 5.171, "c": 6.928}, "sites": [["La", "1a", 0, 0, 0], ["Sc", "1b", 0, 0, 0.5], ["P", "2d", "1/3", "2/3", 0.2259], ["O", "2d", "1/3", "2/3", 0.0059], ["O", "6i", 0.1715, 0.8285, 0.2994]], "relaxed_in": "r²SCAN", "starting_structure": "a calculated one from the Alexandria database", "slab": {"atoms": 72, "thickness_A": 16.4, "surface_cell": {"a": 5.17, "b": 11.32, "gamma": 90.0}}}, "values": {"surface_energy_J_per_m2": 0.66, "ionisation_energy_eV": 7.55, "electron_affinity_eV": 3.1, "ionisation_energy_hse06_eV": 8.43, "electron_affinity_hse06_eV": 2.57, "gap_at_face_eV": 3.86, "filled_surface_states_above_valence_top_eV": 0.59, "tensile_surface_stress_averaged_over_directions_N_per_m": 1.1, "outer_atoms_move_out_from_slab_middle_A": {"O": -0.93}}, "ground_state": {"method": "r²SCAN", "program": "dft", "energy_above_hull_meV_per_atom": 62, "magnetic_order": "none"}, "notes_on_the_results": {"notes": ["Relaxing moves O atoms by up to 1.1 Å, so the values are of a face that has rearranged, and may no longer end as it was cut.", "The surface energy isn't converged with thickness: a thinner slab gives 0.73 J/m².", "Relaxed in a learned potential, the crystal itself gains a little by distorting, which may have lowered this surface energy by up to 0.06 J/m².", "The surface stress isn't converged with thickness: a thinner slab gives 1.7 N/m."]}, "run_times": {"this_property": ["The learned potential PET-OMat, first guess at the structure, which DFT may not use (12 atoms): 8 s on 4 vCPUs (Intel Xeon).", "The learned potential PET-OMat, screening and relaxations of candidate slabs, 3 runs (at most 128 atoms): from 4.5 min (1 face) to 14 min (12 faces) on 16 vCPUs, summing to 24 min.", "r²SCAN relaxation in a fixed cell, 6 runs (8 k-points, cell with vacuum): from 19 s (48 atoms, 7 steps) to 2.3 min (72 atoms, 9 steps) on 16 vCPUs, summing to 5.8 min.", "r²SCAN single point, 8 runs (cell with vacuum): from 10 s (48 atoms, 6 k-points) to 45 s (72 atoms, 8 k-points) on 16 vCPUs, summing to 3.0 min.", "r²SCAN single point, 4 runs: from 10 s (12 atoms, 72 k-points) to 29 s (48 atoms, 6 k-points, cell with vacuum) on 4 vCPUs (Intel Xeon), summing to 73 s.", "r²SCAN single point with band energies, 3 runs (72 atoms, cell with vacuum): from 60 s (8 k-points, bands at 18 k-points) to 83 s (12 k-points, bands at 22 k-points) on 16 vCPUs (Intel Xeon), summing to 3.5 min.", "r²SCAN single point with band energies, 2 runs (12 atoms, bands at 1 k-point): 7 s (48 k-points) and 9 s (36 k-points) on 4 vCPUs (Intel Xeon).", "HSE06 single point with band energies (12 atoms, 36 k-points, bands at 1 k-point): 7 s on 16 vCPUs (AMD EPYC).", "HSE06 single point, 3 runs (48 atoms, 6 k-points, cell with vacuum): 59 s to 1.8 min each on 16 vCPUs, summing to 3.8 min.", "Together these used 11 vCPU-hours.", "These runs were for 3 cuts of its faces together."]}}